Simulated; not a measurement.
{"property": "capture of carriers at a defect's level", "host": "Hf₀.₅Zr₀.₅O₂ in hafnia's polar orthorhombic form, with Hf and Zr in alternate (001) planes", "formula": "HfZrO4", "space_group": "Pc", "defect": "Al on a site of Hf next to Y on a site of Zr", "symbol": "Al_Hf–Y_Zr", "level": "(-1/-2)", "series": ["Capture at the levels of Al_Hf–Y_Zr in Hf₀.₅Zr₀.₅O₂ in hafnia's polar orthorhombic form, with Hf and Zr in alternate (001) planes", "Capture at the (-1/-2) level of Al_Hf in Hf₀.₅Zr₀.₅O₂ in hafnia's polar orthorhombic form, with Hf and Zr in alternate (001) planes, alone and with a neighbouring defect", "Capture at the (-1/-2) level of Y_Zr in Hf₀.₅Zr₀.₅O₂ in hafnia's polar orthorhombic form, with Hf and Zr in alternate (001) planes, alone and with a neighbouring defect"], "method": "Every value is calculated by DFT, and not measured, in our plane-wave PAW DFT code. Each is under its method's name: the screened hybrid HSE06; DD-r²SCAN, which is r²SCAN with a share of 1/ε∞ = 0.205 of unscreened exact exchange; the middle-range hybrid HISS; or plain r²SCAN, whose gap is too narrow. The cell has 144 sites, on r²SCAN's lattice, with one mean-value k-point and smooth cutoffs centred on 510 eV (HSE06 and HISS) and 540 eV (DD-r²SCAN and r²SCAN). Each charge's start came from a search of many sites, shapes and spins in r²SCAN and HSE06, on an earlier build. HSE06 relaxed those starts. To find two states that a downhill path joins, one charge's structure is then given the other charge and relaxed. Each method relaxed both states at those spins, and followed each along the line through the minima, with closed shells kept unpolarised. Lower electronic states were searched for at both minima's structures, and not at the other points. The points take a looser SCF tolerance than the default, which moved a test's energy by under 0.2 meV. Where the carrier leaves its orbital on the defect, the difference of the two curves is extended as a straight line. Levels have Kumagai and Oba's correction (Phys. Rev. B 89, 195205), and count from that method's own band edges. The ions beyond the cell are added, as a second vibration that a point charge displaces, to the relaxation energies, Huang–Rhys factors, light, barriers and cross-sections. Cross-sections follow Alkauskas, Yan and Van de Walle (Phys. Rev. B 90, 075202), on each method's anharmonic curves. All take HSE06's electron–phonon coupling with the bands within 26 meV of the edge, uncorrected for the cell's charge, and a point charge's Sommerfeld factor at HSE06's harmonic mean mass. That analysis is by our own code. There is no spin–orbit coupling, dispersion term, vibrational entropy or narrowing of the gap by vibrations.", "lab_check": {"result": "This kind missed most of the marks that were set before it was compared with measurements. Only its levels passed. The figures are HSE06's, mostly for Si, Ge and GaN, and no gate oxide or silicon nitride was checked.", "levels": "Passed in HSE06 and DD-r²SCAN, and missed in the other two. 55 of 57 were found, and missed by 0.13 eV on average (10% of the gap), and by up to 0.67. DD-r²SCAN's missed by 0.13, HISS's by 0.18 and r²SCAN's by 0.28. Differences within a host missed by 0.14 eV, which is 90% of their mean size, though those over 0.2 eV had the right sign in 93% of pairs. The only three in oxides (Ga₂O₃ and ZnO) were all about 0.4 eV too shallow (34 to 71% of their depth). HSE06's gaps of GaN and AlN are 8% too narrow, and the other hybrids' 5 to 16% too wide. Oxides' gaps may be further off.", "relaxation_energies": "Missed. 20 were too large by 0.17 eV on average (53% of the measured mean), as an offset and not a factor, and the other hybrids' were larger still. In GaN about 0.07 eV of that comes from how the measured ones are defined. Changes within a host were good to 28%, and those over 0.1 eV had the right sign in 96% of pairs. Ten phonon energies were 37% too low, largely as they leave out the ions beyond the cell.", "light": "Missed. All 16 energies were too low, by 0.45 eV on average (17%; DD-r²SCAN's missed by 12% and HISS's by 11%) and by up to 1.3 in ZnO, though changes over 0.2 eV within a host all had the right sign. Ten widths in GaN were within 11% on average, but their order was unreliable.", "cross_sections": "Missed badly. 30 of 44 got a value. The 16 that release under three times their relaxation energy were off by a median factor of 10, and by up to 10⁵. The other 14 were off by a median factor of about 6,000, and by up to 10¹⁰ or more, nearly all too low, as were all 7 at attractive centres.", "barriers": "Missed. The cross-sections' own had a value for only 11, which missed by 0.02 eV on average, or as much as their size. Of the 16 classical barriers on the curves, 8 were under 0.1 eV, and the rest were 0.12 to 2.3 eV. So a high barrier or a small cross-section here doesn't show that the real capture is slow."}, "known_error": "A random sample, of 69 levels of 25 defects, was repeated in HSE06 in a cell about twice as large, at one k-point. In gaps over 2 eV the levels moved by 0.3% of the gap on average, the relaxation energies by 1.5% of their mean and the barriers by 5% of theirs. In narrower gaps those were 1.3%, 7% and 27%, the last mostly in a few cases. Cross-sections typically moved under twofold, but at worst by over 10⁵ (in Ge). By the later, fuller set of those repeats, about one in nine distances between the minima, and one in seven Huang–Rhys factors, moved by 10% or more. Searching 26 crossings in all coordinates changed their barriers by about 20% of their mean, and lowered 5 by over 0.1 eV. In a small cell, VASP's HSE06 repeated 172 sums of the two relaxation energies to 0.3% of their mean in the wider gaps, and to 0.5% in the narrower. In one more it ended in another electronic state, and was 55% higher. A barrier that rests on an extended curve is rough. Searching 61 defects again, with three times the random moves, found a lower state at 7 of their 183 stable charges (4%).", "definitions": "Q is the mass-weighted distance along the straight line from the higher charge's minimum (x = 0) to the lower's (x = 1). A charge's relaxation energy is its energy at the other's structure above its own minimum. Its phonon energy is from the cell's curvature along Q about that minimum, and its Huang–Rhys factor counts the phonons in its relaxation. A barrier on the curves is the least classical energy at which the two states meet, with the carrier at its band's edge. Tunnelling or a crossing off the line can make a real activation energy far lower, and a repulsive centre's field adds to it. Marcus's is (released − λ)²/4λ, for the mean relaxation energy λ, where the two are within twofold. A capture is inverted if it releases more than the final charge's relaxation energy. Light's energies are vertical ones, between the level and that band's edge. They're given where they lie in the gap and both charges keep the carrier on the defect, and don't show that it glows. A width is at half height, for a Gaussian. It takes one vibration along the line for all those in the cell, and so is narrower than they would give wherever soft and stiff ones both take part. A cross-section is for direct capture by many phonons alone, into one final structure, and is the coefficient over √(3kT/m), with the density-of-states mass. It leaves out capture through excited or hydrogen-like states, other vibrations, Auger capture and light, so a real one can be far larger. The carrier is taken to be in its band, though many oxides trap holes by themselves. A host's atom between the sites, with an empty site beside it, has sometimes just swung aside by about 1 Å, with its bonds whole. A small v is a vacancy.", "notes_with_values_in_HSE06_unless_they_name_another_method": ["In this host HSE06 traps a hole with no defect, about 0.35 eV from its band's edge. So a defect binds one only by as much as its level is deeper than that.", "Some of these results are doubtful; see the notes after them."], "band_gap_eV": {"HSE06": 5.62, "DD-r²SCAN": 6.33, "HISS": 6.49, "r²SCAN": 4.47}, "level_above_valence_band_eV": {"HSE06": 1.26, "DD-r²SCAN": 1.69, "HISS": 1.82, "r²SCAN": 0.58}, "distance_between_the_minima_u½Å": {"HSE06": 3.06, "DD-r²SCAN": 3.14, "HISS": 3.87, "r²SCAN": 2.65}, "longest_move_of_an_atom_Å": {"HSE06": 0.2, "DD-r²SCAN": 0.21, "HISS": 0.35, "r²SCAN": 0.18}, "part_of_each_relaxation_energy_from_ions_beyond_the_cell_eV": 0.29, "states": [{"charge": -1, "net_spin_μB": 1, "structure_in_HSE06": "One Al lies 0.35 Å from a 7-fold site of Hf, with 6 O at 1.91 to 2.02 Å. One Y lies on a 7-fold site of Zr, with 7 O at 2.13 to 2.45 Å. Those two atoms are 3.91 Å apart.", "relaxation_is_a_rough_one_from_an_extended_curve_in": "HSE06 and r²SCAN", "relaxation_energy_eV": {"HSE06": 1.28, "DD-r²SCAN": 1.36, "HISS": 1.62, "r²SCAN": 0.98}, "phonon_energy_meV": {"HSE06": 30, "DD-r²SCAN": 31, "HISS": 32, "r²SCAN": 29}, "Huang_Rhys_factor": {"HSE06": 36.0, "DD-r²SCAN": 38.0, "HISS": 45.0, "r²SCAN": 27.0}}, {"charge": -2, "net_spin_μB": 0, "structure_in_HSE06": "One Al lies 0.30 Å from a 7-fold site of Hf, with 6 O at 1.86 to 2.13 Å. One Y lies on a 7-fold site of Zr, with 8 O at 2.13 to 3.04 Å. Those two atoms are 3.64 Å apart.", "relaxation_energy_eV": {"HSE06": 1.5, "DD-r²SCAN": 1.56, "HISS": 1.65, "r²SCAN": 1.29}, "phonon_energy_meV": {"HSE06": 36, "DD-r²SCAN": 36, "HISS": 31, "r²SCAN": 37}, "Huang_Rhys_factor": {"HSE06": 37.0, "DD-r²SCAN": 39.0, "HISS": 47.0, "r²SCAN": 30.0}}], "electron_capture": {"reaction": "Al_Hf–Y_Zr(-1) + e⁻ → Al_Hf–Y_Zr(-2)", "centre": "repulsive", "energy_released_eV": {"HSE06": 4.35, "DD-r²SCAN": 4.64, "HISS": 4.68, "r²SCAN": 3.88}, "barrier_on_the_curves_eV": {"HISS": "over 2.5"}, "Marcus's_barrier_eV": {"HSE06": 1.58, "DD-r²SCAN": 1.73, "HISS": 1.41, "r²SCAN": 1.66}, "emitted_light_eV": {"HSE06": 2.85, "DD-r²SCAN": 3.08, "HISS": 3.03, "r²SCAN": 2.59}, "its_width_at_0_K_eV": {"HSE06": 0.58, "DD-r²SCAN": 0.59, "HISS": 0.55, "r²SCAN": 0.58}, "absorbed_light_that_frees_the_carrier_eV": {"DD-r²SCAN": 6.0, "HISS": 6.3}, "direct_multiphonon_cross_section_at_300_K_cm²": {"HSE06": "under 1e-24", "DD-r²SCAN": "under 1e-24", "r²SCAN": "under 1e-24"}, "in_HSE06": {"coupling_eV_per_u½Å": 0.0067, "coupling_taken_at": "Al_Hf–Y_Zr(-1)", "Sommerfeld_factor_at_300_K": 0.015}}, "hole_capture": {"reaction": "Al_Hf–Y_Zr(-2) + h⁺ → Al_Hf–Y_Zr(-1)", "centre": "attractive", "energy_released_eV": {"HSE06": 1.26, "DD-r²SCAN": 1.69, "HISS": 1.82, "r²SCAN": 0.58}, "barrier_rests_on_an_extended_curve_in": "HSE06, DD-r²SCAN, HISS and r²SCAN", "barrier_on_the_curves_eV": {"HSE06": 0.0, "DD-r²SCAN": 0.03, "HISS": 0.01, "r²SCAN": 0.05}, "Marcus's_barrier_eV": {"HSE06": 0.0, "DD-r²SCAN": 0.01, "HISS": 0.0, "r²SCAN": 0.07}, "emitted_light_eV": {"DD-r²SCAN": 0.33, "HISS": 0.2}, "absorbed_light_that_frees_the_carrier_eV": {"HSE06": 2.77, "DD-r²SCAN": 3.25, "HISS": 3.47, "r²SCAN": 1.87}, "doubts_on_the_cross_section": "A value over 1.7e-14 cm² passes what s-wave scattering allows at 300 K, so it only shows that the capture is very fast.", "direct_multiphonon_cross_section_at_300_K_cm²": {"HSE06": 5.8e-13, "DD-r²SCAN": 3e-13, "r²SCAN": 9.1e-14}, "its_range_among_the_hybrids_in_decades": 0.3, "in_HSE06": {"coupling_eV_per_u½Å": 0.033, "coupling_taken_at": "Al_Hf–Y_Zr(-1)", "Sommerfeld_factor_at_300_K": 18.0, "coefficient_at_300_K_cm³_per_s": 4.3e-06, "cross_section_cm²": {"150 K": 1.3e-12, "450 K": 3.4e-13}, "its_activation_energy_near_300_K_eV": -0.03}}, "agreement_between_methods": {"the_level_lies": {"in the gap's lower half": "HSE06, DD-r²SCAN, HISS and r²SCAN"}, "the_lower_barrier_on_the_curves_is": {"the hole's": "HSE06, DD-r²SCAN, HISS and r²SCAN"}, "the_electron's_capture_is": {"inverted": "HSE06, DD-r²SCAN, HISS and r²SCAN"}, "the_hole's_capture_is": {"not inverted": "HSE06 and r²SCAN", "inverted": "DD-r²SCAN and HISS"}, "range_of_λ_among_the_hybrids_as_percent_of_its_mean": 16}, "atoms_in_HSE06": {"orbital_that_takes_the_carrier": "By Löwdin's projections at x = 0.5 and one k-point, which can make like atoms differ, it has 66% on O2 (mostly p), 11% on O5 (mostly p) and 8% on O13 (mostly p), and 3% on the half of the atoms that is furthest from the defect.", "bonds_and_near_distances_that_change_most_Å_from_-1_to_-2": ["O2–Hf1 2.376 → 2.074", "O3–Al1 1.945 → 2.098", "O2–Y1 2.447 → 2.307", "O14–Hf1 2.273 → 2.394", "O15–Hf1 2.051 → 2.166", "O6–Al1 2.017 → 2.130"], "columns": "atom | place at x = 0, in Å from the defect's middle | move to x = 1, in Å | moments at x = 0 and 1, in μB | Bader charges likewise", "nearest_atoms": ["Al1 | 0.25 -1.35 1.40 | -0.08 0.18 -0.05 | 0.01 0.00 | 2.59 2.58", "Y1 | -0.25 1.35 -1.40 | -0.01 -0.05 0.10 | 0.01 0.00 | 2.27 2.27", "O1 | 0.55 -0.32 2.98 | 0.01 0.02 0.01 | 0.01 0.00 | -1.45 -1.46", "O2 | -0.84 0.01 0.57 | -0.05 0.17 0.06 | 0.76 0.00 | -0.96 -1.51", "O3 | 1.33 -2.60 2.42 | -0.02 0.02 -0.02 | 0.00 0.00 | -1.46 -1.43", "O5 | 1.61 -0.24 0.47 | 0.08 -0.01 -0.02 | 0.10 0.00 | -1.41 -1.46", "O6 | 0.96 -2.58 -0.03 | -0.01 0.02 -0.03 | 0.00 0.00 | -1.46 -1.45", "O7 | 0.63 -0.40 -2.25 | 0.01 0.01 -0.01 | 0.00 0.00 | -1.38 -1.38", "O8 | 1.13 2.45 -0.06 | 0.02 0.02 0.01 | 0.00 0.00 | -1.40 -1.40", "O9 | -2.11 0.33 -2.19 | -0.01 0.00 0.01 | 0.00 0.00 | -1.38 -1.38", "O10 | -1.41 2.82 -2.69 | 0.01 -0.02 0.01 | 0.00 0.00 | -1.41 -1.41", "O11 | -1.58 2.67 -0.05 | 0.00 0.06 0.01 | 0.00 0.00 | -1.40 -1.40", "O12 | 1.35 2.47 -2.70 | 0.01 0.00 0.01 | 0.00 0.00 | -1.39 -1.39", "O13 | -3.41 -0.29 0.42 | -0.14 0.00 -0.02 | 0.07 0.00 | -1.35 -1.39", "O14 | -4.21 2.38 -0.11 | 0.00 0.01 -0.03 | 0.00 0.00 | -1.39 -1.39", "O15 | -3.98 2.40 2.42 | 0.01 -0.02 -0.02 | 0.00 0.00 | -1.38 -1.39"]}, "curves_in_HSE06": {"columns": "x | Q in u½Å | the cell's energy in eV above its own minimum, of Al_Hf–Y_Zr(-1) | of Al_Hf–Y_Zr(-2). Brackets mark a point that the curve leaves out, as one charge's electrons are changing their state there or before it, and a dash one that wasn't obtained.", "points": ["-1.59 | -4.85 | 2.611 | 6.974", "-1.17 | -3.58 | 1.406 | 5.060", "-0.77 | -2.35 | 0.602 | 3.479", "-0.37 | -1.14 | 0.140 | 2.182", "0.00 | 0.00 | 0.000 | 1.216", "0.25 | 0.76 | 0.063 | 0.710", "0.50 | 1.53 | 0.251 | 0.329", "0.75 | 2.29 | 0.556 | 0.086", "1.00 | 3.06 | (0.936) | 0.000", "1.32 | 4.04 | (1.250) | 0.162", "1.61 | 4.93 | – | 0.626", "1.89 | 5.79 | – | 1.430", "2.17 | 6.63 | – | 2.636"]}, "host_crystal": {"primitive_cell_Å": ["0.0000 5.0511 0.0000", "-0.0077 0.0000 5.0781", "5.2654 0.0000 -0.0080"], "supercell_matrix": [[-2, 1, -1], [1, -2, -1], [-1, -2, 1]], "nearest_image_Å": 12.5, "means_over_directions_in_r²SCAN": {"optical_permittivity": 4.88, "static_permittivity": 23.6, "mean_longitudinal_optical_phonon_meV": 83}, "masses_of_one_band_and_valley_in_HSE06": {"electron": {"density_of_states": 1.8, "harmonic_mean": 1.8}, "hole": {"density_of_states": 2.5, "harmonic_mean": 1.7}}}, "notes_on_the_results": {"notes_with_values_in_HSE06_unless_they_name_another_method": ["Al_Hf–Y_Zr(-1) is never the lowest charge (a negative U), by at least 0.23 eV: 0 and -2 are equal at 1.50 eV from the valence band's edge.", "In HISS an atom ended over 0.25 Å from its start, so the values are for another structure than HSE06's."]}, "run_times": ["HSE06 relaxation and search for lower electronic states in our DFT code, 3 runs (144 atoms): 27 to 49 s each on one H100.", "HSE06 in our DFT code: both charges' relaxations, the points of both curves, and the searches for lower electronic states (144 atoms): 223 s on one H100.", "HSE06 relaxation of the perfect supercell, and band edges in the primitive cell, in our DFT code (144 atoms): 24 s on one H200.", "HSE06 electron–phonon couplings with the band edges in our DFT code (144 atoms): 169 s on one H100.", "DD-r²SCAN in our DFT code: both charges' relaxations, the points of both curves, and the searches for lower electronic states (144 atoms): 299 s on one H100.", "DD-r²SCAN relaxation of the perfect supercell, and band edges in the primitive cell, in our DFT code (144 atoms): 24 s on one H200.", "HISS in our DFT code: both charges' relaxations, the points of both curves, and the searches for lower electronic states (144 atoms): 310 s on one H100.", "HISS relaxation of the perfect supercell, and band edges in the primitive cell, in our DFT code (144 atoms): 34 s on one H200.", "r²SCAN in our DFT code: both charges' relaxations, the points of both curves, and the searches for lower electronic states (144 atoms): 922 s on 32 vCPUs (Intel Xeon 6975P-C).", "r²SCAN relaxation of the perfect supercell, and band edges in the primitive cell, in our DFT code (144 atoms): 17 s on 32 vCPUs (AMD EPYC)."]}